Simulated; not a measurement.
{"formula": "La2Pd5Pt5", "space_group": "Pmmm", "property": "electric field gradients and quadrupole couplings", "method": {"name": "r²SCAN", "program": "our DFT code", "known_error": "These runs use's own PAW data, which differ from the ground state's."}, "notes": ["The gradients are for atoms at rest. Vzz is the tensor's principal value of largest size. A coupling is the size of eQVzz/h, for the isotope's tabulated quadrupole moment Q (Stone, IAEA, INDC(NDS)-0833, 2021). A site's number counts its element's sites in the structure's order.", "Spin–orbit coupling is left out, which can move the gradients at and beside Pt. In our tests it moved some heavy elements' by next to nothing, and Bi's in Bi₂Se₃ by over half."], "caution": "Some of these results are doubtful; see the notes after them.", "structure": {"cell": {"a": 4.453, "b": 5.36, "c": 9.294}, "sites": [["La", "1a", 0, 0, 0], ["La", "1g", 0, 0.5, 0.5], ["Pd", "1d", 0.5, 0, 0.5], ["Pd", "2q", 0, 0, 0.3312], ["Pd", "2r", 0, 0.5, 0.1671], ["Pt", "1f", 0.5, 0.5, 0], ["Pt", "4v", 0.5, 0.2491, 0.2492]], "relaxed_in": "r²SCAN", "starting_structure": "a calculated one from the Alexandria database"}, "values": {"sites": {"La1": {"Vzz_1e21_V_per_m2": 9.84, "asymmetry": 0.02, "isotope": "139La", "quadrupole_coupling_size_MHz": 49.0, "highest_NQR_line_MHz": 10.5}, "La2": {"Vzz_1e21_V_per_m2": 10.0, "asymmetry": 0.13, "isotope": "139La", "quadrupole_coupling_size_MHz": 49.9, "highest_NQR_line_MHz": 10.7}, "Pd1": {"Vzz_1e21_V_per_m2": 8.34, "asymmetry": 0.93, "isotope": "105Pd", "quadrupole_coupling_size_MHz": 133, "highest_NQR_line_MHz": 35.6}, "Pd2": {"Vzz_1e21_V_per_m2": -7.21, "asymmetry": 0.19, "isotope": "105Pd", "quadrupole_coupling_size_MHz": 115, "highest_NQR_line_MHz": 34.3}, "Pd3": {"Vzz_1e21_V_per_m2": -6.77, "asymmetry": 0.02, "isotope": "105Pd", "quadrupole_coupling_size_MHz": 108, "highest_NQR_line_MHz": 32.4}, "Pt1": {"Vzz_1e21_V_per_m2": 16.7, "asymmetry": 0.98}, "Pt2": {"Vzz_1e21_V_per_m2": -18.5, "asymmetry": 0.95, "Vzz_axis": "at 29° to its shortest bond (to Pt)"}}}, "ground_state": {"method": "r²SCAN", "program": "our DFT code", "energy_above_hull_meV_per_atom": 0, "magnetic_order": "none"}, "notes_on_the_results": {"notes": ["By Löwdin's projections in our DFT code, Pt1's d orbitals hold 8.97 electrons, and dxy + dx²−y² − (dxz + dyz)/2 − dz² is −0.12, with z along the axis of Vzz; Pt2's d orbitals hold 8.99 electrons, and dxy + dx²−y² − (dxz + dyz)/2 − dz² is +0.16, with z along the axis of Vzz. These counts move charge from anions to cations, so they compare only between sites with like neighbours, and to about 0.03 electron. A positive imbalance makes Vzz more positive, but uneven p orbitals, which aren't counted, often outweigh it.", "The gradient at Pd1, Pd2, Pd3, Pt1 and Pt2 is what is left of large parts that cancel. In our repeats of gradients over 0.3 × 10²¹ V/m² that passed our other checks, our DFT code's and VASP's sizes differed by over a quarter at 3 of 36 sites of Pd.", "At La1, La2, Pd1, Pd2 and Pd3, a coarser mesh of k-points may change the gradient by up to a quarter, or by 0.04 × 10²¹ V/m² where it is small.", "We haven't compared a gradient at Pt1 and Pt2 with measurement, so the known error doesn't cover it.", "Where the asymmetry is near 1, Vzz's sign and axis say little."]}, "run_times": {"this_property": ["Our DFT code, r²SCAN single point with electric field gradients (12 atoms, 840 k-points): 1.7 min on 4 vCPUs (Intel Xeon).", "Our DFT code, r²SCAN single point with electric field gradients on a coarser k-mesh as a check (12 atoms, 392 k-points): 52 s on 4 vCPUs (Intel Xeon).", "Our DFT code, r²SCAN single point (12 atoms, 392 k-points): 65 s on 4 vCPUs (AMD EPYC).", "Together these used 14 vCPU-minutes."]}}